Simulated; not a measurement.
{"formula": "K2HoYTe4", "space_group": "P2/m", "property": "band gap", "method": {"name": "HSE06, without phonons or spin–orbit coupling, but for the values that name the coupling", "program": "our DFT code", "known_error": "In our tests on six semiconductors with 4f electrons in the core, HSE06's gap was narrower than the measured one, mostly an edge of absorption, by 0.35 eV on average and by up to 0.6."}, "notes": ["Real 4f levels can lie within the gap, and absorb light below it.", "Coordinates of k are in the reciprocal axes of the conventional cell.", "The remaining notes are on the crystal's structure and ground state.", "Ho is calculated as trivalent, with its 4f electrons held in the core, so their moment and levels are left out. Its PAW file is pslibrary's, regenerated with an added f projector that was set by agreement with VASP.", "The ground state's values with spin–orbit coupling are our DFT code's without it, plus the changes that VASP finds in r²SCAN, since our DFT code can't add it with our PAW files that hold 4f electrons in the core."], "caution": "The crystal's structure or ground state is in some doubt; see the notes after the results.", "values": {"band_gap_eV": 1.94, "gap_type": "direct", "valence_top_at": "Γ", "conduction_bottom_at": "Γ", "least_direct_gap_eV": 1.94, "band_gap_with_spin_orbit_eV": 1.64, "least_direct_gap_with_spin_orbit_eV": 1.64}, "structure": {"cell": {"a": 7.709, "b": 4.45, "c": 8.496, "beta": 107.62}, "sites": [["K", "1a", 0, 0, 0], ["K", "1e", 0.5, 0.5, 0], ["Ho", "1f", 0, 0.5, 0.5], ["Y", "1g", 0.5, 0, 0.5], ["Te", "2m", 0.2355, 0, 0.7107], ["Te", "2n", 0.2612, 0.5, 0.2884]], "relaxed_in": "r²SCAN+rVV10", "starting_structure": "a calculated one from the Alexandria database"}, "ground_state": {"method": "r²SCAN+rVV10", "program": "our DFT code", "energy_above_hull_meV_per_atom": 0, "band_gap_eV": 1.58, "band_gap_with_spin_orbit_eV": 1.28, "magnetic_order_without_4f_moments": "none"}, "notes_on_the_results": {"notes": ["The conduction bands are as low at the zone-boundary point k = (0.5, 0.5, −0.5), to within 0.01 eV.", "The gap with spin–orbit coupling is HSE06's, less the 0.30 eV that the coupling takes from the gap in VASP's r²SCAN on this structure. That is only an estimate, and may be too wide, since VASP's band edges weren't searched for. The least direct gap with it is estimated in the same way. The coupling can't be added in our DFT code, since our PAW files with 4f electrons in the core are only scalar-relativistic.", "The remaining notes are on the crystal's structure and ground state.", "The ground state's band edges weren't searched for again with spin–orbit coupling, so its gap with that may be too wide."]}, "run_times": {"this_property": ["Our DFT code, HSE06 single point with band energies (8 atoms, 45 k-points, bands at 4 k-points): 1.9 min on 16 vCPUs (Intel Xeon)."]}}